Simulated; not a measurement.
{"formula": "Ba6Au2P", "space_group": "Pnnm", "property": "Bader charges", "method": {"name": "r²SCAN, with Bader's analysis of the density", "program": "our DFT code", "known_error": "In our tests on over 100 crystals, our DFT code's and VASP's mean charges of an element differed by 0.01 e in the median, and by about 0.3 e at most, in perchlorates, where our DFT code's match a calculation with all the electrons."}, "notes": ["A Bader charge is not an oxidation state: in a salt it's usually smaller, and in an alloy it also counts how the atoms share the space.", "Our own script averages the atoms' charges, and gives any maximum of the density on a bond between two like atoms of a non-metal or metalloid to those atoms.", "Electrons between the atoms, as in an electride, count as an atom's unless the density has a maximum there.", "The values leave out spin–orbit coupling."], "structure": {"cell": {"a": 7.745, "b": 8.203, "c": 13.889}, "sites": [["Ba", "4g", 0.224, 0.1733, 0], ["Ba", "8h", 0.2332, 0.6627, 0.1618], ["Au", "4e", 0, 0, 0.1762], ["P", "2c", 0, 0.5, 0]], "relaxed_in": "r²SCAN", "starting_structure": "a calculated one from the Alexandria database"}, "values": {"mean_charges_e": {"Ba": 0.93, "Au": -1.81, "P": -1.99}, "mean_basin_volumes_Å3": {"Ba": 46.7, "Au": 57.8, "P": 45.2}}, "ground_state": {"method": "r²SCAN", "program": "our DFT code", "energy_above_hull_meV_per_atom": 41, "magnetic_order": "none"}, "run_times": {"this_property": ["Our DFT code, r²SCAN single point with Bader charges (18 atoms, 108 k-points): 41 s on 16 vCPUs (Intel Xeon)."]}}